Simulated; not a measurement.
{"reaction": "Ir(MeCp)(chd) + H2 → IrH(chd) + MeCpH", "what": "Exchange of MeCp in (1,3-cyclohexadiene)(methylcyclopentadienyl)iridium with H2, in the gas", "ligands": {"MeCp": "methylcyclopentadienyl", "chd": "1,3-cyclohexadiene"}, "about": "Each species is calculated as one uncharged molecule in vacuum, in its lowest form found, whatever its form in a real solid, liquid or vapour. Molecules are chosen to fill series, and some have never been made.", "series": ["Exchange of MeCp in M(MeCp)(chd) with H2, in the gas", "Exchange of X in Ir(chd)X with H2, in the gas", "Exchange of MeCp in Ir(MeCp)(chd) with a co-reactant, in the gas"], "method": {"program": "The DFT code, in Gaussian basis sets, with all electrons and scalar relativity (X2C).", "structures": "Shapes, conformers and spins were searched with the learned potential OrbMol-v2. The lowest few of each spin were then relaxed in PBE0-D3(BJ), which also gave the harmonic vibrations. That used x2c-TZVPPall on C and H, and the energies' basis on other atoms.", "energies": "Single points on those structures, each with a search for lower electronic states, in x2c-TZVPPall (quadruple zeta from K on) with added diffuse functions, and with no counterpoise correction. Open shells are unrestricted, and so is a singlet where that lowers it. Each species has the spin that is lowest in ωB97M-V, which is the main method. ωB97M(2) is a double hybrid. Its second-order term can fail badly for a partly filled d shell, above all in the first row.", "CCSD(T)": "On restricted Hartree–Fock orbitals, in x2c-TZVPPall, plus MP2's change on going to x2c-QZVPPall with added diffuse functions. Hf to Hg instead have cc-pwCVTZ-PP and cc-pwCVQZ-PP, with core potentials. The valence is correlated, with any shells just under it, and the rest is frozen. It isn't extrapolated to a complete basis.", "thermal_terms": "An ideal gas at 1 bar, of rigid rotors with PBE0-D3(BJ)'s unscaled harmonic vibrations. The entropy of modes under about 100 cm⁻¹ is damped by Grimme's formula. Only one conformer counts, so entropies and free energies of floppy molecules are rough. All the methods share these terms, and the spin–orbit shift.", "charges_and_bond_orders": "Intrinsic charges and spin populations come from the DFT code's own form of intrinsic atomic orbitals, and bond orders are Wiberg–Mayer indices in similar orbitals.", "spin_orbit_coupling": "Its shift is that of self-consistent two-component PBE0, in a triple-zeta basis with spin–orbit core potentials on heavy atoms. A light degenerate radical has its first-order lowering instead, and a free F, Cl or Br atom has its hydride's shift plus that lowering (an atom's from the DFT code's built-in PBE atom)."}, "check_against_measurements": "This reaction counts as unchecked, as the check had too few cases like it. On 30 measured exchange enthalpies (nearly all the mean, per ligand, of replacing all of a centre's halides, methyls or hydrides with HF or water), ωB97M-V is off by a mean of 5 kJ/mol (11%), and passes the marks that were set beforehand.", "check_of_the_search": "Of 139 random reactions that were searched again, with 2.5 times the effort and other random starts, 0 of 263 species and 2 of 32 saddles came out over 4 kJ/mol lower. The largest fall in a barrier was 41 kJ/mol (13%). The reaction enthalpies moved by a mean of 0.1 kJ/mol (0.04%). That leaves out 1 whose repeat hadn't ended.", "products_less_reactants": {"enthalpy_at_298_K_kJ_per_mol": {"ωB97M-V": 252.6, "PBE0-D3(BJ)": 244.8, "r²SCAN-D4": 236.0, "ωB97M(2)": 277.5, "CCSD(T)": 251.6}, "agreement": "The 5 values agree on its sign. They span 41 kJ/mol, or 16% of ωB97M-V's.", "its_parts_kJ_per_mol": {"ωB97M-V electronic energy": 249.1, "spin–orbit shift": -3.9, "PBE0-D3(BJ) zero-point energy": 12.3, "heating to 298 K": -5.0}, "PBE0-D3(BJ)_entropy_at_298_K_J_per_mol_K": 79, "ωB97M-V_Gibbs_energy_at_1_bar_kJ_per_mol": {"298 K": 229, "500 K": 212, "700 K": 197}, "D3(BJ)_dispersion's_part_of_PBE0's_value_kJ_per_mol": 18.5}, "barrier": {"path": "One step, in the reactant's spin, in which one molecule of the co-reactant binds to the centre, and passes a hydrogen to the leaving ligand's donor atom. No other mechanism was searched, and one may be faster. Oxidative addition followed by reductive elimination, a common path on a centre with d electrons to spare, wasn't searched.", "search": "It's the lowest found in 24 tries with the learned potential OrbMol-v2, refined in PBE0-D3(BJ). Only the potential's own saddle, which lies close by, was followed downhill to both sides.", "check_against_measurements": "This kind of step is unchecked, as the check had no such case. A check on 9 measured activation energies (of β-hydride elimination from alkyls of B, Al and Ga, and of the decay of SiH4, Si2H6 and GeH4) missed its marks, as only 5 gave a saddle in PBE0. With ωB97M-V added for such saddles, 9 of the same cases give one, and ωB97M-V is off by a mean of 10 kJ/mol (6.3%), and most on Si2H6, whose saddle lies under its products. Its changes between like molecules are 83% off, and too few are clear for a verdict.", "notes": ["In enthalpy the saddle lies below the separate products, so parting those takes more than this barrier."], "from_the_separate_reactants_to_the_saddle_without_tunnelling": {"enthalpy_at_298_K_kJ_per_mol": {"ωB97M-V": 158.0, "PBE0-D3(BJ)": 143.5, "r²SCAN-D4": 132.3, "ωB97M(2)": 160.7, "CCSD(T)": 154.0}, "agreement": "The 5 values agree on its sign. They span 28 kJ/mol, or 18% of ωB97M-V's.", "its_parts_kJ_per_mol": {"ωB97M-V electronic energy": 158.3, "spin–orbit shift": -1.8, "PBE0-D3(BJ) zero-point energy": 8.3, "heating to 298 K": -6.9}, "PBE0-D3(BJ)_entropy_at_298_K_J_per_mol_K": -121, "ωB97M-V_Gibbs_energy_at_1_bar_kJ_per_mol": {"298 K": 194, "500 K": 219, "700 K": 245}, "D3(BJ)_dispersion's_part_of_PBE0's_value_kJ_per_mol": -8.8}, "saddle_in_PBE0-D3(BJ)": {"imaginary_wavenumber_cm⁻¹": 575, "breaking": [{"bond": "H–H", "length_Å": 1.835, "order": 0.09}, {"bond": "Ir–C", "length_Å": 2.42, "order": 0.19}], "forming": [{"bond": "C–H", "length_Å": 1.711, "order": 0.31}, {"bond": "Ir–H", "length_Å": 1.607, "order": 0.57}], "moving_hydrogen's_intrinsic_charge_e": 0.0, "centre's_intrinsic_charge_e": 0.78, "atoms_Å": "Ir 0.000 0.000 0.000; C 0.327 2.352 0.470; C 0.589 1.835 -0.856; C 1.881 1.928 -1.598; C -0.726 1.617 -1.381; C -1.654 2.461 -0.613; C -1.020 2.944 0.471; H 1.118 2.641 1.150; H 2.731 1.649 -0.972; H 2.044 2.953 -1.947; H 1.874 1.278 -2.473; H -0.910 1.333 -2.409; H -2.698 2.594 -0.859; H -1.449 3.493 1.295; C -0.532 -2.976 -0.428; C -0.141 -2.881 1.046; C 0.620 -1.597 1.289; C 1.704 -1.249 0.407; C 1.369 -1.359 -0.966; C 0.006 -1.779 -1.175; H -0.152 -3.898 -0.884; H -1.618 -2.997 -0.539; H -1.028 -2.892 1.681; H 0.471 -3.738 1.348; H 0.769 -1.346 2.335; H 2.650 -0.838 0.738; H 2.041 -1.050 -1.756; H -0.377 -1.664 -2.186; H -1.541 -0.148 0.429; H -0.360 0.992 1.249"}}, "rates": {"method": "Transition-state theory for this one path, with no tunnelling or recrossing, for a free precursor molecule in 100 Pa of the co-reactant. It's capped where the step or its reverse would outrun the collisions of hard spheres 5 Å across. Oxidative addition followed by reductive elimination, a common path on a centre with d electrons to spare, wasn't searched. It's the forward rate alone, in the high-pressure limit, so a small molecule at a reactor's pressure can be far slower, and a surface far faster. The rates aren't checked against measurements, and an error of 10 kJ/mol changes one 8-fold at 300 °C. The methods share their entropies, whose error can be tenfold too, and isn't in the spread.", "200 °C": {"log10_of_the_rate_per_s": {"ωB97M-V": -17.0, "PBE0-D3(BJ)": -16.1, "r²SCAN-D4": -15.2, "ωB97M(2)": -19.8, "CCSD(T)": -16.9}, "spread_across_methods_in_powers_of_ten": 4.6, "in_ωB97M-V": {"set_by": "the products' parting", "ΔH_kJ_per_mol": 249, "log10_of_the_prefactor_of_exp(−ΔH/RT)_per_s": 10.5}}, "300 °C": {"log10_of_the_rate_per_s": {"ωB97M-V": -12.2, "PBE0-D3(BJ)": -11.5, "r²SCAN-D4": -10.7, "ωB97M(2)": -14.5, "CCSD(T)": -12.1}, "spread_across_methods_in_powers_of_ten": 3.8, "in_ωB97M-V": {"set_by": "the products' parting", "ΔH_kJ_per_mol": 247, "log10_of_the_prefactor_of_exp(−ΔH/RT)_per_s": 10.3}}, "400 °C": {"log10_of_the_rate_per_s": {"ωB97M-V": -8.8, "PBE0-D3(BJ)": -8.2, "r²SCAN-D4": -7.5, "ωB97M(2)": -10.8, "CCSD(T)": -8.8}, "spread_across_methods_in_powers_of_ten": 3.2, "in_ωB97M-V": {"set_by": "the products' parting", "ΔH_kJ_per_mol": 245, "log10_of_the_prefactor_of_exp(−ΔH/RT)_per_s": 10.2}}}, "species": [{"species": "Ir(MeCp)(chd)", "name": "(1,3-cyclohexadiene)(methylcyclopentadienyl)iridium", "formula": "C12H15Ir", "spin": "singlet", "spins_tried": ["singlet", "triplet"], "starts_relaxed": {"by the learned potential": 54, "by DFT, until clearly higher": 6}, "in_PBE0-D3(BJ)": {"bonds_to_the_centre": [{"ligand": "MeCp", "count": 1, "binds": "by 5 of its 5 possible donor atoms", "distances_Å": {"Ir–C": [2.173, 2.184, 2.195, 2.249, 2.252]}, "sum_of_those_bonds'_orders": 1.39, "ligand's_intrinsic_charge_e": -0.36}, {"ligand": "chd", "count": 1, "binds": "by 4 of its 4 possible donor atoms", "distances_Å": {"Ir–C": [2.104, 2.106, 2.119, 2.121]}, "sum_of_those_bonds'_orders": 1.98, "ligand's_intrinsic_charge_e": -0.41}], "angles_degrees": {"MeCp–Ir–chd": [175]}, "centre's_charge_e": {"intrinsic": 0.76, "Bader": 0.54}, "dipole_moment_D": 1.13, "highest_filled_level_eV": -5.67, "orbital_gap_eV": 5.47, "zero_point_energy_kJ_per_mol": 624.0, "entropy_at_298_K_J_per_mol_K": 450, "strongest_harmonic_infrared_bands_[cm⁻¹,km/mol]": [[3015, 30], [3030, 126], [3049, 33], [3089, 36], [3139, 61]], "atoms_Å": "Ir 0.000 0.000 0.000; C -2.000 0.080 1.025; C -1.560 -1.269 0.880; C -2.289 -2.362 0.179; C -0.340 -1.409 1.619; C -0.026 -0.130 2.180; C -1.060 0.781 1.826; H -2.896 0.493 0.587; H -2.875 -1.972 -0.654; H -2.975 -2.868 0.864; H -1.595 -3.105 -0.213; H 0.216 -2.322 1.754; H 0.836 0.098 2.788; H -1.109 1.822 2.104; C 1.606 -1.302 -2.245; C 2.654 -0.591 -1.389; C 1.988 0.484 -0.559; C 1.057 1.394 -1.172; C 0.080 0.732 -1.971; C 0.244 -0.698 -1.986; H 1.850 -1.231 -3.312; H 1.571 -2.367 -2.007; H 3.441 -0.149 -2.011; H 3.149 -1.298 -0.720; H 2.618 0.914 0.215; H 1.015 2.457 -0.973; H -0.752 1.259 -2.419; H -0.589 -1.258 -2.404"}}, {"species": "H2", "name": "hydrogen", "formula": "H2", "smiles": "[H][H]", "spin": "singlet"}, {"species": "IrH(chd)", "name": "(1,3-cyclohexadiene)hydridoiridium", "formula": "C6H9Ir", "spin": "singlet", "spins_tried": ["singlet", "triplet"], "starts_relaxed": {"by the learned potential": 46, "by DFT, until clearly higher": 5}, "in_PBE0-D3(BJ)": {"bonds_to_the_centre": [{"ligand": "H", "count": 1, "distances_Å": {"Ir–H": 1.642}, "bond_order": 0.72, "relaxed_force_constant_N_per_m": 238, "ligand's_intrinsic_charge_e": -0.32}, {"ligand": "chd", "count": 1, "binds": "by 4 of its 4 possible donor atoms", "distances_Å": {"Ir–C": [2.035, 2.035, 2.161, 2.162]}, "sum_of_those_bonds'_orders": 2.39, "ligand's_intrinsic_charge_e": -0.08}], "angles_degrees": {"H–Ir–chd": [149]}, "centre's_charge_e": {"intrinsic": 0.4, "Bader": 0.36}, "dipole_moment_D": 2.41, "highest_filled_level_eV": -6.13, "orbital_gap_eV": 4.35, "zero_point_energy_kJ_per_mol": 346.0, "entropy_at_298_K_J_per_mol_K": 347, "strongest_harmonic_infrared_bands_[cm⁻¹,km/mol]": [[317, 31], [543, 72], [870, 42], [2072, 233], [3042, 56]], "atoms_Å": "Ir 0.000 0.000 0.000; H -1.066 -0.599 -1.096; C 2.609 -0.912 -0.908; C 2.438 0.489 -1.509; C 1.435 1.269 -0.688; C 1.570 1.278 0.759; C 1.723 0.003 1.304; C 1.716 -1.051 0.305; H 2.330 -1.676 -1.636; H 3.649 -1.109 -0.624; H 3.388 1.035 -1.546; H 2.071 0.422 -2.534; H 1.091 2.196 -1.139; H 1.387 2.148 1.377; H 1.667 -0.176 2.371; H 1.606 -2.065 0.683"}}, {"species": "MeCpH", "name": "1-methylcyclopentadiene", "formula": "C6H8", "smiles": "CC1=CC=CC1", "spin": "singlet"}], "run_times": ["search over shapes, conformers and spins, with the learned potential OrbMol-v2, 4 runs (2 to 28 atoms): 10 to 355 s each on 4 vCPUs (AMD EPYC).", "PBE0-D3(BJ) relaxations and vibrations, in the DFT code (28 atoms): 721 s on 16 vCPUs (AMD EPYC).", "single points in four functionals, with PBE0's charges and bond orders, in the DFT code, 2 runs (28 to 30 atoms): 167 to 263 s each on 16 vCPUs (AMD EPYC).", "PBE0-D3(BJ) relaxations and vibrations, in the DFT code, 2 runs (2 to 14 atoms): 3 to 38 s each on 4 vCPUs (AMD EPYC).", "single points in four functionals, with PBE0's charges and bond orders, in the DFT code, 2 runs (2 to 14 atoms): 10 to 54 s each on 4 vCPUs (AMD EPYC).", "PBE0-D3(BJ) relaxations and vibrations, in the DFT code (16 atoms): 534 s on 8 vCPUs (AMD EPYC).", "single points in four functionals, with PBE0's charges and bond orders, in the DFT code (16 atoms): 381 s on 8 vCPUs (AMD EPYC).", "PBE0 single points without and with spin–orbit coupling, in the DFT code, 2 runs (16 to 28 atoms): 14 to 24 s each on 8 vCPUs (AMD EPYC).", "CCSD(T) in a triple-zeta basis, and MP2 in a quadruple-zeta one, in the DFT code, 2 runs (28 to 30 atoms): 76 to 90 s each on one H200.", "PBE0 single points without and with spin–orbit coupling, in the DFT code, 2 runs (2 to 14 atoms): 3 to 6 s each on 4 vCPUs (AMD EPYC).", "CCSD(T) in a triple-zeta basis, and MP2 in a quadruple-zeta one, in the DFT code (2 atoms): 3 s on 4 vCPUs (AMD EPYC).", "CCSD(T) in a triple-zeta basis, and MP2 in a quadruple-zeta one, in the DFT code, 2 runs (14 to 16 atoms): 27 to 280 s each on 16 vCPUs (AMD EPYC).", "search for the saddle point, with the learned potential OrbMol-v2 (30 atoms): 1,179 s on 4 vCPUs (AMD EPYC).", "PBE0-D3(BJ) saddle search and vibrations, in the DFT code (30 atoms): 289 s on 16 vCPUs (AMD EPYC).", "PBE0 single points without and with spin–orbit coupling, in the DFT code (30 atoms): 29 s on 16 vCPUs (AMD EPYC)."]}